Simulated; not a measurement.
{"formula": "NpO(SO4)", "space_group": "C2/c", "property": "magnetic ground state among collinear orders", "method": {"name": "r²SCAN+U (U = 1 eV on Np)", "program": "dft", "known_error": "Our tests don't give its error for the magnetic order of a compound of Np or Pu, and it can choose the wrong order, or give one to a crystal that really has none."}, "notes": ["The moments are spins alone, and a site's is that within a sphere whose radius is about 0.4 of its atom's shortest bond.", "The values with spin–orbit coupling rest on a further run, with no atom moved and the spins started along c. All the others leave it out. A small change in an actinide's spin doesn't show that the coupling matters little.", "The moments on neptunium are the spins alone, without the orbital moment, which opposes the spin and is usually as large or larger. The real moments on neptunium, and their order, may be quite different, or they may vanish.", "With spin–orbit coupling a gap in r²SCAN+U is usually too narrow, so it needn't be nearer the real one than the gap without."], "caution": "Some of these results are doubtful; see the notes after them.", "values": {"magnetic_order": "antiferromagnetic", "kind_of_order_is_decided_in_this_method": true, "net_moment_μB_per_formula_unit": 0.0, "site_moments_μB": {"Np": [2.5, -2.5]}, "with_spin_orbit": {"sizes_of_spin_moments_μB": {"Np": 2.38}}, "without_it_on_the_same_k_points": {"sizes_of_spin_moments_μB": {"Np": 2.5}}, "list_of_orders": [{"order": "the ground state's order (spins opposed in all of the Np–Np pairs at 4.01 Å, all at 5.66 Å and none at 5.68 Å)", "energy_meV_per_magnetic_atom": -0.7}, {"order": "spins opposed in all of the Np–Np pairs at 4.01 Å, none at 5.66 Å and all at 5.68 Å", "energy_meV_per_magnetic_atom": -0.6}, {"order": "spins opposed in all of the Np–Np pairs at 4.01 Å, half at 5.66 Å and half at 5.68 Å", "energy_meV_per_magnetic_atom": -0.5}, {"order": "spins opposed in none of the Np–Np pairs at 4.01 Å, half at 5.66 Å and half at 5.68 Å", "energy_meV_per_magnetic_atom": 0.0}, {"order": "parallel spins", "energy_meV_per_magnetic_atom": 0}]}, "structure": {"cell": {"a": 8.181, "b": 7.889, "c": 8.018, "beta": 119.94}, "sites": [["Np", "4a", 0, 0, 0], ["S", "4e", 0, 0.3881, 0.25], ["O", "4e", 0, 0.9301, 0.25], ["O", "8f", -0.0043, 0.2808, 0.0962], ["O", "8f", 0.1687, 0.4966, 0.3327]], "relaxed_in": "r²SCAN+U (U = 1 eV on Np)", "starting_structure": "a guess, made by putting other elements into another crystal's structure, and relaxing or resizing it with learned potentials"}, "ground_state": {"method": "r²SCAN+U", "program": "dft", "energy_above_hull_meV_per_atom": 0}, "notes_on_the_results": {"notes": ["By their coarse meshes of k-points, the list's energies can be several meV off.", "The lowest orders that were compared lie within 1 meV per magnetic atom of each other, so in this method the crystal would order only below about 10 K, if at all, unless other pairs of spins couple more strongly.", "Learned potentials relaxed some other structures of this formula and put them higher, and DFT didn't calculate them, so one may still be lower.", "Spins are opposed in all of the Np–Np pairs at 4.01 Å and in all at 5.66 Å. The spins form alternating (001) layers, 3.5 Å apart. The pairs that O bridges at over 140° are Np–O–Np at 4.01 Å (149°), all opposed.", "This is the lowest state found from ten collinear starts. The list's distances and energies, per Np, are from rougher runs with fewer k-points, on the structure relaxed from parallel spins. With the full k-points, and relaxed only where that promised a gain, this state lies 0.8 meV per Np below parallel spins. Relaxing this order promised next to no gain, so its structure is the one to which the parallel start relaxed. The list leaves out further states, from +0.1 up.", "The electrons with a U may settle in several states, and this is the lowest that a search found in this cell."]}}